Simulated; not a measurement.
{"formula": "Ba2AuAl3", "space_group": "Fmmm", "property": "relaxed structure and formation energy", "method": {"name": "r²SCAN", "program": "our DFT code", "known_error": "On alloys and other crystals with few anions or none in our tests, it missed measured formation enthalpies by 0.05 eV per atom and volumes by 1.5% on average. Its competing phases and elements may have used any of our builds. Put on one zero, their energies agreed within 0.13 meV per atom in nine of ten, but about one magnetic run in fifty ended in another state."}, "notes": ["A learned potential took the relaxation's first steps, and DFT finished it. No distortion of lower symmetry was looked for, except any that an order of spins or orbitals brings, so the crystal may be unstable against one.", "The values with spin–orbit coupling rest on a further run, with no atom moved. All the others leave it out. In our tests on six compounds, our DFT code and VASP differed by 0.01 eV per atom on average in the coupling's effect on the formation energy.", "The hull is built from a list of measured and predicted phases of these elements, in the same method. Most of those were relaxed by a learned potential and then loosely by DFT, which in a few left the potential's cell as it was.", "In our tests the cohesive energies of 22 transition metals missed by 0.4 eV per atom on average, and a compound carries its elements' errors in proportion.", "The states at the Fermi level are averaged over about 0.1 eV.", "A label such as Ba1 counts that element's sites, in the structure's order.", "The formation energy is relative to bcc Ba, fcc Au and fcc Al.", "Our list of phases has no other structure of this formula, so none was compared."], "values": {"formation_energy_eV_per_atom": -0.399, "energy_above_hull_meV_per_atom": 100, "cohesive_energy_eV_per_atom": 3.44, "band_gap_eV": 0.0, "states_at_fermi_level_per_eV_per_atom": 0.91, "unenhanced_sommerfeld_coefficient_mJ_per_K2_per_mol_of_atoms": 2.14, "density_g_per_cm3": 5.02, "volume_Å3_per_atom": 30.46, "magnetic_order": "none", "formation_energy_with_spin_orbit_eV_per_atom": -0.412, "band_gap_with_spin_orbit_eV": 0.0, "states_at_fermi_level_with_spin_orbit_per_eV_per_atom": 0.87, "dimensions_of_bonding": 3, "is_polar": false, "nearest_neighbours_Å": {"Au–Al": 2.57, "Ba–Au": 3.6, "Ba–Al": 3.62}, "neighbours": {"Ba1": "8 Al (4 at 3.65 and 4 at 3.66 Å), 4 Au at 3.68 Å and 6 Ba (4 at 4.51 and 2 at 4.53 Å)", "Ba2": "2 Au at 3.60 Å, 10 Al (4 at 3.62 and 6 at 3.75 Å) and 6 Ba (4 at 4.51 and 2 at 4.53 Å)", "Au": "3 Al (1 at 2.57 and 2 at 2.59 Å) and 6 Ba (2 at 3.60 and 4 at 3.68 Å)", "Al1": "1 Au at 2.57 Å, 2 Al at 2.63 Å and 6 Ba (4 at 3.66 and 2 at 3.75 Å)", "Al2": "1 Au at 2.59 Å, 2 Al at 2.63 and 2.65 Å and 6 Ba (2 at 3.62, 2 at 3.65 and 2 at 3.75 Å)"}, "lowest_mixture_of_other_formulas": [{"formula": "BaAuAl", "space_group": "P2_13", "share_of_atoms": 0.5, "formation_energy_eV_per_atom": -0.702, "structure_is_from": "OQMD"}, {"formula": "Ba21Al40", "space_group": "P31m", "share_of_atoms": 0.462, "formation_energy_eV_per_atom": -0.298, "structure_is_from": "the Materials Project"}, {"formula": "BaAl4", "space_group": "I4/mmm", "share_of_atoms": 0.038, "formation_energy_eV_per_atom": -0.28, "structure_is_from": "the Materials Project"}], "energy_above_that_mixture_meV_per_atom": 100}, "structure": {"cell": {"a": 9.064, "b": 10.347, "c": 15.589}, "sites": [["Ba", "8f", 0.25, 0.25, 0.25], ["Ba", "8h", 0, 0.2421, 0], ["Au", "8i", 0, 0, 0.1659], ["Al", "8i", 0, 0, 0.3308], ["Al", "16n", 0.2491, 0, 0.0849]], "relaxed_in": "r²SCAN", "before_relaxation": {"source": "a calculated one from the Alexandria database", "space_group": "Fmmm", "cell": {"a": 9.05, "b": 10.294, "c": 15.788}, "sites": [["Ba", "8f", 0.25, 0.25, 0.25], ["Ba", "8h", 0, 0.2429, 0], ["Au", "8i", 0, 0, 0.1667], ["Al", "8i", 0, 0, 0.3316], ["Al", "16n", 0.2498, 0, 0.084]]}}, "notes_on_the_results": {"notes": ["No moments survive from a start with parallel spins."]}, "run_times": {"relaxation_and_ground_state": ["The learned potential PET-MAD, first guess at the structure, which DFT may not use (12 atoms): 10 s on 4 vCPUs (AMD EPYC).", "Our DFT code, r²SCAN single point, 3 runs (12 atoms): from 11 s (96 k-points, light settings) to 31 s (32 k-points, spin-polarised) on 4 vCPUs (AMD EPYC), summing to 61 s.", "Our DFT code, r²SCAN single point (12 atoms, 245 k-points): 9 s on 16 vCPUs (AMD EPYC).", "Our DFT code, r²SCAN relaxation, 2 runs (12 atoms, 6 steps): 12 s (128 k-points) and 19 s (245 k-points) on 16 vCPUs (AMD EPYC).", "Our DFT code, r²SCAN single point with band energies (12 atoms, 147 k-points, bands at 110 k-points): 19 s on 16 vCPUs (Intel Xeon).", "Our DFT code, r²SCAN single point with density of states (12 atoms, 63 k-points, 504-point k-mesh for the density of states): 13 s on 16 vCPUs (AMD EPYC).", "Our DFT code, r²SCAN+SOC single point with density of states (12 atoms, 63 k-points, 504-point k-mesh for the density of states): 34 s on 16 vCPUs (AMD EPYC).", "Together these used 33 vCPU-minutes."]}}